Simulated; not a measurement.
{"formula": "K2GeF8", "space_group": "C2/m", "property": "spin–orbit splittings at the band edges", "method": {"name": "r²SCAN with spin–orbit coupling", "program": "dft", "known_error": "In our tests on 11 semiconductors with no atom heavier than tellurium, r²SCAN's split-off energies were typically 5% under the measured ones (in Carrier and Wei, arXiv:cond-mat/0403409), while its gaps are usually too narrow, and its spin splittings have had only one test against measurement (Sakano et al., arXiv:1205.3005)."}, "notes": ["The bands, and so the gap, were made self-consistent with spin–orbit coupling, with no atom moved.", "The crystal has an inversion, which with time reversal keeps every level twofold, so no band's spins are split.", "Coordinates of k are in the reciprocal axes of the conventional cell.", "The remaining notes are on the crystal's structure and ground state.", "The gap of a halide in r²SCAN is typically 25 to 35% too narrow, by our tests."], "structure": {"cell": {"a": 10.437, "b": 5.782, "c": 6.469, "beta": 118.93}, "sites": [["K", "4i", 0.2542, 0, 0.7512], ["Ge", "2a", 0, 0, 0], ["F", "4i", 0.1633, 0, 0.2893], ["F", "4i", 0.4233, 0, 0.4549], ["F", "8j", 0.0792, 0.2188, 0.8998]], "relaxed_in": "r²SCAN", "starting_structure": "a calculated one from the Alexandria database"}, "values": {"r²SCAN_gap_without_the_coupling_eV": 3.69, "r²SCAN_gap_with_the_coupling_eV": 3.69, "valence_top_at": "zone-boundary point k = (1, 0, 0)", "conduction_bottom_at": "near k = (0.58, 0, −0.15)", "valence_spin_splitting_meV": 0, "valence_spin_splitting_coefficient_α_eV_Å": 0, "conduction_spin_splitting_meV": 0, "conduction_spin_splitting_coefficient_α_eV_Å": 0}, "ground_state": {"method": "r²SCAN", "program": "dft", "energy_above_hull_meV_per_atom": 20, "magnetic_order": "none"}, "notes_on_the_results": {"notes": ["Without the coupling, the valence edge at the zone-boundary point k = (1, 0, 0) has three levels within 142 meV. With it, the second pair of levels there lies 66 meV lower than the first, and the third 147 meV lower. The closest fit to one threefold level has a split-off energy of 33 meV. That doesn't count as a value, since unrelated levels can fit so small an energy by chance.", "Without the coupling, the conduction edge isn't a threefold level that lies clear of the other bands, so it gets no split-off energy."]}, "run_times": {"this_property": ["r²SCAN+SOC single point with band energies (11 atoms, 60 k-points, with a search for the band edges over many further k-points): 22 s on 16 vCPUs (Intel Xeon)."]}}